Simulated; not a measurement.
{"formula": "MgFeGe2O6", "space_group": "C2/c", "property": "refractive index and optical absorption", "method": {"name": "r²SCAN+U by independent particles, moved to HSE06's gap, without excitons, local fields, phonons or spin–orbit coupling", "program": "dft", "known_error": "We have no test on magnets, and in our tests on 54 other crystals with direct gaps over 1.2 eV, it missed the refractive index measured below the gap by 3% on average."}, "notes": ["Those differ slightly, which adds to the error of any difference between the runs, and can by itself fail a check.", "In a magnet one shift for all transitions is crude, and those within an ion's own shell, which colour many such crystals, are missing.", "The onsets share the error of HSE06's gap. In our tests on 44 magnetic insulators of 3d metals, HSE06 missed the measured gap, mostly an edge of absorption, by 0.7 eV on average, and was usually too wide.", "The remaining notes are on the crystal's structure and ground state.", "In our tests on oxides, the gap in r²SCAN with a U missed measured ones by 0.5 eV on average, and was about as often too wide as too narrow.", "r²SCAN+U can choose the wrong magnetic order, or give one to a crystal that really has none."], "caution": "Some of these results are doubtful; see the notes after them.", "structure": {"cell": {"a": 9.671, "b": 9.041, "c": 5.174, "beta": 99.8}, "sites": [["Mg", "4e", 0, 0.2294, 0.25], ["Fe", "4e", 0, 0.5913, 0.25], ["Ge", "8f", 0.198, 0.0941, 0.7886], ["O", "8f", 0.1147, 0.2391, 0.6151], ["O", "8f", 0.1194, 0.405, 0.141], ["O", "8f", 0.1395, 0.0696, 0.0997]], "relaxed_in": "r²SCAN+U (U = 2.5 eV on Fe)", "starting_structure": "a calculated one from the Materials Project"}, "values": {"refractive_index_at_long_wavelengths": 1.86, "electronic_permittivity": 3.46, "refractive_index_at_589_nm": 1.9, "refractive_index_at_589_nm_by_polarisation": {"at 37° from c": 1.88, "along b": 1.9, "at 47° from a": 1.92}, "birefringence_at_long_wavelengths": 0.034, "birefringence_at_589_nm": 0.041, "abbe_number": null, "onset_of_direct_absorption_at_1_per_μm_eV": 3.55, "onset_above_band_gap_eV": 1.76, "onset_of_direct_absorption_at_10_per_μm_eV": 4.9, "direct_absorption_at_589_nm_per_μm": 0.019, "efficiency_of_an_ideal_solar_cell_0.5_μm_thick_by_direct_absorption_percent": 3.2}, "ground_state": {"method": "r²SCAN+U", "program": "dft", "energy_above_hull_meV_per_atom": 9, "magnetic_order": "antiferromagnetic"}, "notes_on_the_results": {"notes": ["Every transition is moved up by 0.49 eV, which makes the least direct gap 1.79 eV, as in HSE06. That is also its band gap.", "The transition across r²SCAN+U's least direct gap is forbidden or nearly so: its Kane energy 2|p|²/m is under 0.01 eV. The first transition at that point whose mean Kane energy is 1 eV or more lies 2.26 eV higher.", "Direct absorption that is under 1 per μm, but can still matter in a thick piece, begins at the least direct gap of 1.79 eV.", "Some polarisation reaches 1 per μm at 3.31 eV, and at 3.75 eV all of them do, a spread of 0.44 eV. The first polarisation lies at 29° from a and the last along b, 90° apart.", "Up to 9 eV, the mean ε₂, smoothed, has a peak of 2.6 at 8.5 eV.", "Light of 589 nm lies above the direct gap, so the index there is the real part of a complex one, which we haven't tested and which can change fast with the wavelength. The mean index rises by 0.0316 from 656 to 486 nm, for an Abbe number of 28.5, which doesn't count, since the crystal absorbs at or near those wavelengths.", "Sunlight (AM1.5G) offers 19.9 mA/cm² above the band gap of 1.79 eV, of which a film 500 nm thick on a mirror, with no reflection at its front, absorbs 2.4. With only the radiative loss of a perfect absorber with that gap, a film's efficiency would be 3.2%."]}, "run_times": {"this_property": ["HSE06 single point with band energies (40 atoms, 16 k-points, bands at 4 k-points, spin-polarised): 54 s on 32 vCPUs (AMD EPYC).", "PBEsol+U single point, 2 runs (40 atoms, 6 k-points, spin-polarised): 12 to 29 s each on 4 vCPUs.", "PBEsol+U search for the lowest filling of the orbitals (40 atoms, 6 k-points, spin-polarised, light settings): 84 s on 4 vCPUs (Intel Xeon 6975P-C).", "HSE06 single point with band energies (40 atoms, 16 k-points, bands at 4 k-points, spin-polarised): 4.2 min on 32 vCPUs (AMD EPYC).", "r²SCAN+U single point with independent-particle optics, 2 runs (40 atoms, 96 k-points, spin-polarised): 85 s (1 k-point for the optics, 69 empty bands) and 77 min (124 empty bands) on 16 vCPUs (AMD EPYC).", "Together these used 24 vCPU-hours."]}}